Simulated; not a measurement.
{"formula": "DyHg3", "space_group": "P6_3/mmc", "property": "Bader charges", "method": {"name": "r²SCAN, with Bader's analysis of the density", "program": "our DFT code", "known_error": "In our tests on ten compounds of lanthanides with 4f in the core, our DFT code's charge on the lanthanide was 0.03 to 0.08 e higher than VASP's, and no other element's differed by more."}, "notes": ["A Bader charge is not an oxidation state: in a salt it's usually smaller, and in an alloy it also counts how the atoms share the space.", "Our own script averages the atoms' charges, and gives any maximum of the density on a bond between two like atoms of a non-metal or metalloid to those atoms.", "Electrons between the atoms, as in an electride, count as an atom's unless the density has a maximum there.", "The values leave out spin–orbit coupling.", "The remaining notes are on the crystal's structure and ground state.", "Dy is calculated as trivalent, with its 4f electrons held in the core, so their moment and levels are left out. Its PAW file is pslibrary's, regenerated with an added f projector that was set by agreement with VASP.", "The ground state's values with spin–orbit coupling are our DFT code's without it, plus the changes that VASP finds in r²SCAN, since our DFT code can't add it with our PAW files that hold 4f electrons in the core."], "values": {"mean_charges_e": {"Dy": 1.64, "Hg": -0.55}, "mean_basin_volumes_Å3": {"Dy": 17.2, "Hg": 25.2}}, "structure": {"cell": {"a": 6.589, "c": 4.928}, "sites": [["Dy", "2c", "1/3", "2/3", 0.25], ["Hg", "6h", 0.8339, 0.6678, 0.25]], "relaxed_in": "r²SCAN", "starting_structure": "a calculated one from the Materials Project"}, "ground_state": {"method": "r²SCAN", "program": "our DFT code", "energy_above_hull_meV_per_atom": 0, "magnetic_order_without_4f_moments": "none"}, "run_times": {"this_property": ["Our DFT code, r²SCAN single point with Bader charges (8 atoms, 640 k-points): 18 s on 4 vCPUs (AMD EPYC)."]}}